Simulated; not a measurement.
{"formula": "RbEr2Cu3Se5", "space_group": "Cmcm", "property": "band gap", "method": {"name": "HSE06, without phonons or spin–orbit coupling", "program": "our DFT code", "known_error": "In our tests on 80 compounds of Cu or Ag, HSE06 missed the measured gap by 0.35 eV on average, and was usually too narrow."}, "notes": ["Real 4f levels can lie within the gap, and absorb light below it.", "Coordinates of k are in the reciprocal axes of the conventional cell.", "The remaining notes are on the crystal's structure and ground state.", "Er is calculated as trivalent, with its 4f electrons held in the core, so their moment and levels are left out. Its PAW file is pslibrary's, regenerated with an added f projector that was set by agreement with VASP."], "values": {"band_gap_eV": 2.04, "gap_type": "indirect", "valence_top_at": "Γ", "conduction_bottom_at": "zone-boundary point k = (0, 1, 0)", "least_direct_gap_eV": 2.24, "least_direct_gap_at": "zone-boundary point k = (0, 1, 0)"}, "structure": {"cell": {"a": 4.079, "b": 14.421, "c": 16.991}, "sites": [["Rb", "4c", 0, 0.0612, 0.25], ["Er", "8f", 0, 0.1929, 0.5928], ["Cu", "4c", 0, 0.3423, 0.25], ["Cu", "8f", 0, 0.4174, 0.5301], ["Se", "4c", 0, 0.7554, 0.25], ["Se", "8f", 0, 0.1665, 0.0702], ["Se", "8f", 0, 0.4388, 0.1163]], "relaxed_in": "r²SCAN", "starting_structure": "a measured one from the Crystallography Open Database"}, "ground_state": {"method": "r²SCAN", "program": "our DFT code", "energy_above_hull_meV_per_atom": 1, "band_gap_eV": 1.44, "magnetic_order_without_4f_moments": "none"}, "run_times": {"this_property": ["Our DFT code, HSE06 single point with band energies (22 atoms, 40 k-points, bands at 4 k-points): 6.7 min on 32 vCPUs (AMD EPYC)."]}}